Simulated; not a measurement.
{"formula": "Sr2CuRhO6", "space_group": "I4/m", "property": "relaxed structure and formation energy", "method": {"name": "r²SCAN", "program": "dft", "known_error": "On oxides and halides in our tests, it missed measured formation enthalpies by 0.07 eV per atom and volumes by 1% on average. Its competing phases and elements may have used any of our builds. Put on one zero, their energies agreed within 0.13 meV per atom in nine of ten, but about one magnetic run in fifty ended in another state."}, "notes": ["The hull is built from a list of measured and predicted phases of these elements, in the same method. Most of those were relaxed by a learned potential and then loosely by DFT, which in a few left the potential's cell as it was.", "In our tests the cohesive energies of 22 transition metals missed by 0.4 eV per atom on average, and a compound carries its elements' errors in proportion.", "The states at the Fermi level are averaged over about 0.1 eV.", "A label such as O1 counts that element's sites, in the structure's order.", "The formation energy is relative to fcc Sr (ferromagnetic in r²SCAN, unlike the real metal; the moments lower that metal by about 8 meV per Sr atom), fcc Cu, fcc Rh and O₂ molecules.", "Our list of phases has no other structure of this formula, so none was compared.", "Without a U, r²SCAN can turn an insulating oxide or halide with moments into a metal.", "The calculation leaves out spin–orbit coupling, which is strong on Rh, and can change or remove the moments, and with them the order and any gap.", "r²SCAN can give a metal moments that are too large, or that the real one lacks, and can choose the wrong order."], "caution": "Some of these results are doubtful; see the notes after them.", "values": {"formation_energy_eV_per_atom": -1.729, "energy_above_hull_meV_per_atom": 25, "cohesive_energy_eV_per_atom": 4.73, "band_gap_eV": 0.0, "states_at_fermi_level_per_eV_per_atom": 0.21, "unenhanced_sommerfeld_coefficient_mJ_per_K2_per_mol_of_atoms": 0.49, "density_g_per_cm3": 6.08, "volume_Å3_per_atom": 11.96, "magnetic_order": "ferromagnetic", "kind_of_order_is_decided_in_this_method": true, "net_moment_μB_per_formula_unit": 4.0, "dimensions_of_bonding": 3, "is_polar": false, "nearest_neighbours_Å": {"Rh–O": 1.94, "Cu–O": 1.97, "Sr–O": 2.55}, "neighbours": {"Sr": "12 O (4 at 2.55, 4 at 2.72 and 4 at 3.06 Å) [distorted SrO₁₂ cuboctahedron]", "Cu": "6 O (4 at 1.97 and 2 at 2.10 Å) [CuO₆ octahedron]", "Rh": "6 O (4 at 1.94 and 2 at 1.95 Å) [RhO₆ octahedron]", "O1": "1 Rh at 1.95 Å, 1 Cu at 2.10 Å (Rh–O–Cu 180°) and 4 Sr at 2.72 Å", "O2": "1 Rh at 1.94 Å, 1 Cu at 1.97 Å (Rh–O–Cu 158°) and 4 Sr (2 at 2.55 and 2 at 3.06 Å)"}, "shortest_distances_of_other_pairs_Å": {"Sr–Cu": 3.39, "Sr–Rh": 3.39, "Sr–Sr": 3.84, "Cu–Rh": 3.84}, "lowest_mixture_of_other_formulas": [{"formula": "SrRhO3", "space_group": "Cmcm", "share_of_atoms": 0.5, "formation_energy_eV_per_atom": -1.853, "structure_is_by_analogy": true}, {"formula": "SrCu2O4", "space_group": "I4_1/a", "share_of_atoms": 0.35, "formation_energy_eV_per_atom": -1.467, "structure_is_by_analogy": true}, {"formula": "SrO2", "space_group": "C2/c", "share_of_atoms": 0.15, "formation_energy_eV_per_atom": -2.097, "structure_is_from": "OQMD"}], "energy_above_that_mixture_meV_per_atom": 25}, "structure": {"cell": {"a": 5.436, "c": 8.094}, "sites": [["Sr", "4d", 0, 0.5, 0.25], ["Cu", "2a", 0, 0, 0], ["Rh", "2b", 0, 0, 0.5], ["O", "4e", 0, 0, 0.2597], ["O", "8h", 0.2037, 0.2999, 0]], "relaxed_in": "r²SCAN", "before_relaxation": {"source": "a calculated one from the Open Quantum Materials Database", "space_group": "P-1", "cell": {"a": 5.424, "b": 5.439, "c": 5.578, "alpha": 118.86, "beta": 118.43, "gamma": 90.88}, "sites": [["Sr", "2i", 0.2498, 0.7514, 0.5017], ["Cu", "1a", 0, 0, 0], ["Rh", "1e", 0.5, 0.5, 0], ["O", "2i", 0.1978, 0.695, 0.9981], ["O", "2i", 0.2538, 0.2489, 0.5174], ["O", "2i", 0.3077, 0.2021, 0.0121]]}}, "notes_on_the_results": {"notes": ["DFT reaches this structure both by itself and after a learned potential has taken the relaxation's first steps. No distortion of lower symmetry was looked for, except any that an order of spins or orbitals brings, so the crystal may be unstable against one.", "The crystal's relaxation began in space group P-1 with 10 atoms in the primitive cell, and ended within 0.03 Å of the higher symmetry of space group I4/m.", "Through its 12 O, Sr shares faces with 6 Sr, 4 Cu and 4 Rh, and corners with 12 Sr. Through its 6 O, Cu shares faces with 8 Sr, and corners with 6 Rh. Through its 6 O, Rh shares faces with 8 Sr, and corners with 6 Cu.", "The SrO₂ in the mixture lies 9 meV per atom below a measured form, which is in space group I4/mmm (COD 1010114).", "The Cu and Rh ions lie on a symmetry axis and, by a rough count from the net moment, may have their d level partly filled. Uniform strains that split it led to no clearly lower state, but no run started from a Jahn–Teller distortion that alternates from ion to ion. So r²SCAN could have missed a gap that needs such a distortion, or an order of the orbitals or charges.", "Its electrons could fill whole bands, but these overlap the next by at least 0.71 eV."]}, "run_times": {"relaxation_and_ground_state": ["The learned potential PET-MAD, first guess at the structure, which DFT may not use (10 atoms): 15 s on 4 vCPUs (AMD EPYC).", "r²SCAN single point, 12 runs (10 atoms): from 9 s (245 k-points, light settings) to 23 s (100 k-points, spin-polarised) on 4 vCPUs (AMD EPYC), summing to 2.7 min.", "r²SCAN single point, 16 runs (spin-polarised): from 9 s (20 atoms, 128 k-points, light settings) to 26 s (40 atoms, 72 k-points, light settings) on 16 vCPUs (AMD EPYC), summing to 3.9 min.", "r²SCAN relaxation, 14 runs: from 12 s (10 atoms, 5×5×5 k-mesh, spin-polarised, 4 steps) to 4.6 min (40 atoms, 300 k-points, spin-polarised, 8 steps) on 16 vCPUs (AMD EPYC), summing to 16 min.", "r²SCAN relaxation, 2 runs (20 atoms, spin-polarised): 2.8 min (392 k-points, 6 steps) and 11 min (150 k-points, 15 steps) on 32 vCPUs (AMD EPYC).", "r²SCAN single point, 2 runs (20 atoms, 392 k-points, spin-polarised): 81 s to 1.9 min each on 16 vCPUs.", "r²SCAN single point with band energies, 6 runs (10 atoms, 784 k-points, spin-polarised): from 12 s (bands at 18 k-points) to 50 s (bands at 934 k-points) on 16 vCPUs (AMD EPYC), summing to 2.0 min.", "Together these used 15 vCPU-hours."]}}